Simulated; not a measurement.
{"formula": "CsInThCl6", "space_group": "P-31c", "property": "orbital make-up of the electronic states", "method": {"name": "r²SCAN+rVV10, with Löwdin's projections of the states", "program": "our DFT code", "known_error": "In our tests on 61 crystals, our DFT code and VASP agreed within 0.05 eV on a centre and 1 point on a share nine times in ten, but another choice of orbitals often changes a share by 10 to 60% of itself, and typically moves a centre by 0.1 eV, or by 0.3 for an early metal's d and 0.7 for a metal's p."}, "notes": ["Our DFT code projects the states on free atoms' orbitals, made orthogonal by Löwdin's method, and our own script averages over energy, so counts and shares are approximate.", "A shell's centre is the mean energy of the middle 80% of its filled states, over all its element's atoms, and its marks are the means around their 10% and 90% points. Its count includes its share of the bonds, so a formally empty shell has one too.", "Energies are from the valence-band top, and states are counted down to −12 eV, or −17 for Cs 5p, In 5s, In 5p, Th 6d and Cl 3p. A shell may have gaps between its marks, so its centre is a mean and needn't be a level. Weight in a distant band can pull a mark far out, and the centre too.", "The shares of the highest filled and the lowest empty state are means over any states that are degenerate with them. Those within 0.3 eV can differ, since a flatter band nearby can outweigh that state.", "In reality the 5f states of Th are much changed by spin–orbit coupling and by correlation, which are left out, so their figures are only a rough guide.", "The rest of the states lies in shells that aren't named, such as most elements' outer s, or in no orbital, as between the atoms. Most metals' empty p shells aren't projected on, so their neighbours' counts and shares take in part of that weight.", "The empty d shell of Cs isn't projected on, so the other atoms' shares take in part of that weight.", "The d shell of Th is wide enough to take in part of the neighbours' states, so its weight in the filled states can be too high.", "The f shell of Th is empty in the free atom, so its count is mixed in from other states, and its weight in the filled states depends much on the projection.", "r²SCAN puts the empty f levels of Th too low, so their share of the lowest empty states can be too high.", "These states are calculated without spin–orbit coupling, which would split Cs 5p, In 5p, Th 5f and Th 6d.", "The remaining notes are on the crystal's structure and ground state.", "The gap of a halide in r²SCAN+rVV10 is typically 25 to 35% too narrow, by our tests."], "values": {"filled_shells": {"Cs 5p": {"electrons_per_atom": 6.0, "centre_eV": -6.94, "lower_mark_eV": -7.0, "upper_mark_eV": -6.7}, "In 5s": {"electrons_per_atom": 2.0, "centre_eV": -1.49, "lower_mark_eV": -3.9, "upper_mark_eV": 0.0}, "In 5p": {"electrons_per_atom": 0.7, "centre_eV": null, "lower_mark_eV": null, "upper_mark_eV": -2.0}, "Th 6d": {"electrons_per_atom": 2.0, "centre_eV": null, "lower_mark_eV": null, "upper_mark_eV": -2.2}, "Th 5f": {"electrons_per_atom": 0.6, "centre_eV": -2.0, "lower_mark_eV": -2.5, "upper_mark_eV": -1.1}, "Cl 3p": {"electrons_per_atom": 5.4, "centre_eV": -2.25, "lower_mark_eV": -3.3, "upper_mark_eV": -1.6}}, "shares_within_0.3_eV_of_the_valence_band_top_percent": {"In 5s": 57, "Cl 3p": 35, "Th 6d": 3, "Th 5f": 2, "the rest": 3}, "shares_within_0.3_eV_of_the_conduction_band_bottom_percent": {"Th 5f": 93, "In 5p": 3, "Cl 3p": 2, "the rest": 2}, "shares_of_the_highest_filled_state_percent": {"In 5s": 57, "Cl 3p": 36, "Th 6d": 3, "Th 5f": 3, "the rest": 2}, "shares_of_the_lowest_empty_state_percent": {"Th 5f": 91, "In 5p": 6, "the rest": 2}}, "structure": {"cell": {"a": 7.939, "c": 12.628}, "sites": [["Cs", "2b", 0, 0, 0], ["In", "2c", "1/3", "2/3", 0.25], ["Th", "2d", "2/3", "1/3", 0.25], ["Cl", "12i", 0.0431, 0.3973, 0.6302]], "relaxed_in": "r²SCAN+rVV10", "starting_structure": "a calculated one from the Alexandria database"}, "ground_state": {"method": "r²SCAN+rVV10", "program": "our DFT code", "energy_above_hull_meV_per_atom": 88, "magnetic_order": "none"}, "notes_on_the_results": {"notes": ["Part of In 5p lies far down, among the s bands, which pull its lower mark down to −14.2 eV, and can pull its centre too, which comes out at −4.33 eV, so neither is given as a value.", "Part of Th 6d lies far down, among the s bands, which pull its lower mark down to −14.5 eV, and can pull its centre too, which comes out at −4.74 eV, so neither is given as a value.", "The highest energy at which Cs 5p holds most of the states is −6.87 eV, and the next band begins 2.95 eV above that."]}, "run_times": {"this_property": ["Our DFT code, r²SCAN+rVV10 single point with density of states (18 atoms, 48 k-points, 320-point k-mesh for the density of states): 47 s on 16 vCPUs (Intel Xeon)."]}}